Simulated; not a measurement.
{"formula": "Mn3Ge", "space_group": "P6_3/mmc", "property": "dilute substitutional solute", "of": {"solute": "Ru"}, "method": {"name": "r²SCAN supercell, relaxed in a fixed cell and corrected for its strain", "program": "dft", "known_error": "In pure non-magnetic metals, plain r²SCAN missed 22 measured heats of solution by 0.13 eV on average and up to 0.5, 32 changes of volume by 0.6 Å³ and up to 3.8, with transition metals' the worst, and 18 bindings with a vacancy by 0.07 eV and up to 0.2, and all three heats at saturation were 0.3 to 0.7 eV too high; no compound was checked; no magnet was checked in this functional."}, "notes": ["Those differ slightly, which adds to the error of any difference between the runs, and can by itself fail a check.", "One atom of Ru took the place of one of Mn or Ge in a ferrimagnetic supercell of 64 atoms that repeats every 10.3 Å, and the atoms were relaxed in the fixed cell. Each of three unlike sites was calculated.", "No site between the atoms was calculated. Each relaxation kept its starting symmetry, so a lower form with less would have been missed. Zero-point motion and the entropy of vibrations are left out.", "The remaining notes are on the crystal's structure and ground state.", "A real form can lie above another if it is made at high pressure or temperature. DFT can also misrank two forms, as r²SCAN puts rutile above anatase, and hcp Co above bcc.", "r²SCAN can give a metal moments that are too large, or that the real one lacks, and can choose the wrong order.", "r²SCAN's large moments on Mn made several metals' volumes over 5% too large in our tests."], "caution": "The crystal's structure or ground state is in some doubt; see the notes after the results.", "structure": {"cell": {"a": 5.35, "c": 4.41}, "sites": [["Mn", "6h", 0.8339, 0.6678, 0.25], ["Ge", "2c", "1/3", "2/3", 0.25]], "relaxed_in": "r²SCAN", "starting_structure": "a calculated one from the Materials Project"}, "values": {"replaces": "Mn", "heat_of_solution_from_its_element_eV": -0.52, "chemical_potential_of_the_replaced_atom_for_that_heat_from_its_element_eV": -0.05, "heat_of_solution_at_saturation_eV": -0.05, "change_of_volume_Å3_per_solute_atom": 4.0, "solute_moment_μB": 0.1}, "ground_state": {"method": "r²SCAN", "program": "dft", "energy_above_hull_meV_per_atom": 36, "magnetic_order": "ferrimagnetic"}, "notes_on_the_results": {"notes": ["Its heat of solution on Mn is −0.52 eV, counted from hcp Ru (space group P6_3/mmc), so dissolving it gives off heat. That is for the growth of the host that favours the solute most, with a chemical potential, counted from the element at 0 K, of −0.05 eV for Mn, in equilibrium with solid Mn₅Ge₂ from the Materials Project. It would be −0.29 eV on Ge and −0.20 eV on Mn, in the growth that favours each. At saturation the heat on Mn is −0.05 eV, with chemical potentials, counted from the elements at 0 K, of −0.47 eV for Ru and −0.05 eV for Mn, in equilibrium with solid Mn₅Ge₂ from the Materials Project and solid Mn₃Ru from our own calculations. That heat depends on how stable solid Mn₃Ru really is, for which only a predicted structure was used. With little or no cost even then, it may dissolve far beyond the dilute limit, or form a compound that isn't listed. The host lies 36 meV per atom above its competing phases, which set the chemical potentials. Its own atoms' are on average that much higher, and one element's may be several times that, which would shift the heats.", "Relaxing moves the nearest atoms: 8 Mn by between 0.03 Å inwards and 0.09 Å outwards; 4 Ge by 0.01 Å inwards on average. By the cell's stress and the host's bulk modulus, each atom of Ru would swell the crystal by 4.0 Å³, or 29% of a mean atom's volume. The Ru has a moment of 0.14 μB, along the host's. It changes the crystal's net moment by −1.65 μB.", "The remaining notes are on the crystal's structure and ground state.", "Another structure of this formula, one from our own calculations in space group I4/mmm, lies 29 meV per atom below the crystal.", "A non-collinear magnetic order, of which none was calculated, is likely to be lower.", "In its magnetic order, a distortion strains the crystal by up to 0.6% and shifts atoms by up to 0.06 Å, which is averaged out in the structure that is given."]}, "run_times": {"this_property": ["Choice of a supercell: 2 s on 16 vCPUs (Intel Xeon).", "r²SCAN single point (8 atoms, 1,536 k-points, spin-polarised): 42 s on 4 vCPUs (Intel Xeon 6975P-C).", "r²SCAN single point, 9 runs (spin-polarised): from 21 s (8 atoms, 1,536 k-points) to 8.0 min (64 atoms, 192 k-points) on 16 vCPUs (AMD EPYC), summing to 28 min.", "r²SCAN single point (64 atoms, 192 k-points, spin-polarised): 5.9 min on 32 vCPUs (AMD EPYC).", "r²SCAN relaxation in a fixed cell, 6 runs (64 atoms, 3×3×3 k-mesh, spin-polarised): from 3.1 min (5 steps) to 4.2 min (4 steps) on 16 vCPUs (AMD EPYC), summing to 22 min.", "r²SCAN single point (64 atoms, 3×3×3 k-mesh, spin-polarised): 11 min on 16 vCPUs (AMD EPYC).", "Together these used 19 vCPU-hours.", "Its runs, timed or not, include those on the perfect crystal, but not any shared ones behind its elements' energies and its competing phases."]}}